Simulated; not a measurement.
{"formula": "Ca4CoO6", "space_group": "R-3c", "property": "electric field gradients and quadrupole couplings", "method": {"name": "r²SCAN+U (U = 2.3 eV on Co)", "program": "dft", "known_error": "In our tests on 74 crystals, none a known magnet or with a U, 83 quadrupole couplings lay typically 10% from the measured ones, but small ones can be far off, and in four salts with nearly degenerate d orbitals Fe's Mössbauer splittings were mostly 1.6 to 3 times too large."}, "notes": ["The gradients are for atoms at rest. Vzz is the tensor's principal value of largest size. A coupling is the size of eQVzz/h, for the isotope's tabulated quadrupole moment Q (Stone, IAEA, INDC(NDS)-0833, 2021). A site's number counts its element's sites in the structure's order.", "The gradients are those of the magnetic state, whose order, uneven filling of the orbitals or slight distortion can give a site a gradient or an asymmetry that the structure's symmetry forbids. Where it makes a site's atoms differ, the largest is given. An NQR line leaves out the hyperfine field of that order, which would split it.", "The remaining notes are on the crystal's structure and ground state.", "In our tests on oxides, the gap in r²SCAN with a U missed measured ones by 0.5 eV on average, and was about as often too wide as too narrow.", "r²SCAN+U can choose the wrong magnetic order, or give one to a crystal that really has none."], "caution": "The crystal's structure or ground state is in some doubt; see the notes after the results.", "structure": {"cell": {"a": 9.114, "c": 11.065}, "sites": [["Ca", "6a", 0, 0, 0.25], ["Ca", "18e", 0.369, 0, 0.25], ["Co", "6b", 0, 0, 0], ["O", "36f", 0.0293, 0.1846, 0.4003]], "relaxed_in": "r²SCAN+U (U = 2.3 eV on Co)", "starting_structure": "a calculated one from the Alexandria database"}, "values": {"sites": {"Ca1": {"Vzz_1e21_V_per_m2": -7.13, "asymmetry": 0.03, "isotope": "43Ca", "quadrupole_coupling_size_MHz": 7.04, "highest_NQR_line_MHz": 1.51}, "Ca2": {"Vzz_1e21_V_per_m2": -3.51, "asymmetry": 0.05, "isotope": "43Ca", "quadrupole_coupling_size_MHz": 3.47, "highest_NQR_line_MHz": 0.742}, "Co": {"Vzz_1e21_V_per_m2": 13.8, "asymmetry": 0.75, "Vzz_axis": "at 51° to its shortest bond (to O)", "isotope": "59Co", "quadrupole_coupling_size_MHz": 140, "highest_NQR_line_MHz": 28.3}, "O": {"Vzz_1e21_V_per_m2": 10.1, "asymmetry": 0.31, "isotope": "17O", "quadrupole_coupling_size_MHz": 6.23, "highest_NQR_line_MHz": 1.84}}}, "ground_state": {"method": "r²SCAN+U", "program": "dft", "energy_above_hull_meV_per_atom": 20, "magnetic_order": "antiferromagnetic"}, "notes_on_the_results": {"notes": ["By Löwdin's projections, Co's d orbitals hold 7.11 electrons, and dxy + dx²−y² − (dxz + dyz)/2 − dz² is +0.46, with z along the axis of Vzz. These counts move charge from anions to cations, so they compare only between sites with like neighbours, and to about 0.03 electron. A positive imbalance makes Vzz more positive, but uneven p orbitals, which aren't counted, often outweigh it.", "The remaining notes are on the crystal's structure and ground state.", "The electrons with a U may settle in several states, and this is the lowest that a search found in this cell."]}, "run_times": {"this_property": ["r²SCAN+U single point with electric field gradients (22 atoms, 128 k-points, spin-polarised): 65 s on 16 vCPUs (AMD EPYC).", "r²SCAN+U single point (22 atoms, 128 k-points, spin-polarised): 89 s on 16 vCPUs (AMD EPYC).", "Together these used 41 vCPU-minutes."]}}